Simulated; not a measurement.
{"formula": "CuSO4·3H2O", "space_group": "Cc", "property": "magnetic ground state among collinear orders", "method": {"name": "r²SCAN+U (U = 3 eV on Cu)", "program": "dft", "known_error": "It can choose the wrong order, or give one to a crystal that really has none, and on three antiferromagnets of divalent Cu in our tests, r²SCAN with a U made the strongest coupling 1.3 to 1.9 times the measured one. Its competing phases and elements may have used one too. Put on one zero, their energies agreed within 0.13 meV per atom in nine of ten, but about one magnetic run in fifty ended in another state."}, "notes": ["The moments are spins alone, and a site's is that within a sphere whose radius is about 0.4 of its atom's shortest bond.", "A label such as O6 counts that element's sites, in the structure's order.", "In our tests on ten oxides and oxychlorides of divalent Cu, the gap in r²SCAN with a U missed measured ones by 0.4 eV on average, and was from 1.0 too narrow to 0.4 too wide."], "caution": "Some of these results are doubtful; see the notes after them.", "structure": {"cell": {"a": 5.518, "b": 13.042, "c": 7.368, "beta": 95.93}, "sites": [["Cu", "4a", 0, 0.1343, 0], ["H", "4a", 0.0585, 0.333, 0.5277], ["H", "4a", 0.0837, 0.103, 0.3503], ["H", "4a", 0.1974, 0.3101, 0.723], ["H", "4a", 0.2371, 0.1969, 0.2869], ["H", "4a", 0.3462, 0.0829, 0.7904], ["H", "4a", 0.381, 0.0288, 0.9837], ["S", "4a", 0.2399, 0.3864, 0.0826], ["O", "4a", 0.0207, 0.4453, 0.1172], ["O", "4a", 0.1712, 0.1297, 0.2504], ["O", "4a", 0.179, 0.3039, 0.9491], ["O", "4a", 0.211, 0.3065, 0.5904], ["O", "4a", 0.3122, 0.0909, 0.9183], ["O", "4a", 0.3373, 0.3343, 0.2566], ["O", "4a", 0.4257, 0.4551, 0.0181]], "relaxed_in": "r²SCAN+U (U = 3 eV on Cu)", "starting_structure": "a measured one from the Crystallography Open Database"}, "values": {"magnetic_order": "ferromagnetic", "kind_of_order_is_decided_in_this_method": false, "net_moment_μB_per_formula_unit": 1.0, "magnetisation_T": 0.088, "site_moments_μB": {"Cu": 0.77, "O6": 0.04}, "list_of_orders": [{"order": "spins opposed in half of the Cu–Cu pairs at 5.08 Å, half at 5.31 Å and all at 7.08 Å", "energy_meV_per_magnetic_atom": -0.2}, {"order": "spins opposed in half of the Cu–Cu pairs at 5.08 Å, half at 5.31 Å and none at 7.08 Å", "energy_meV_per_magnetic_atom": -0.2}, {"order": "spins opposed in half of the Cu–Cu pairs at 5.08 Å, all at 5.31 Å and half at 7.08 Å", "energy_meV_per_magnetic_atom": -0.1}, {"order": "spins opposed in half of the Cu–Cu pairs at 5.08 Å, none at 5.31 Å and half at 7.08 Å", "energy_meV_per_magnetic_atom": -0.1}, {"order": "parallel spins", "energy_meV_per_magnetic_atom": 0}, {"order": "spins opposed in all of the Cu–Cu pairs at 5.08 Å, none at 5.31 Å and all at 7.08 Å", "energy_meV_per_magnetic_atom": 0.0}]}, "ground_state": {"method": "r²SCAN+U", "program": "dft", "energy_above_hull_meV_per_atom": 0}, "notes_on_the_results": {"notes": ["By their coarse meshes of k-points, the list's energies can be several meV off.", "The lowest orders that were compared lie within 1 meV per magnetic atom of each other, so in this method the crystal would order only below about 10 K, if at all, unless other pairs of spins couple more strongly.", "The magnetic order is undecided, since the lowest states are too close to rank with confidence. One of them has opposed spins and no net moment, and the values are for another.", "No state is clearly lower than this one, of those found from 11 collinear starts. The list's distances and energies, per Cu, are from rougher runs with fewer k-points, on the structure relaxed from parallel spins. With the full k-points, and relaxed only where that promised a gain, the best other state lies 0.2 meV per Cu lower. That is so slight that parallel spins are shown by convention. The gap depends on the order: in r²SCAN+U and on the same k-points, another state, with opposed spins and no net moment, has a gap that is 0.11 eV wider. The list leaves out further states, from 0.0 up.", "The electrons with a U may settle in several states, and this is the lowest that a search found in this cell."]}}